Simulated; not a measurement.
{"formula": "Ta2Ga3Al", "space_group": "C2/m", "property": "relaxed structure and formation energy", "method": {"name": "r²SCAN", "program": "dft", "known_error": "On alloys and other crystals with few anions or none in our tests, it missed measured formation enthalpies by 0.05 eV per atom and volumes by 1.5% on average. Its competing phases and elements may have used any of our builds. Put on one zero, their energies agreed within 0.13 meV per atom in nine of ten, but about one magnetic run in fifty ended in another state."}, "notes": ["A learned potential took the relaxation's first steps, and DFT finished it. No distortion of lower symmetry was looked for, except any that an order of spins or orbitals brings, so the crystal may be unstable against one.", "The values with spin–orbit coupling rest on a further run, with no atom moved. All the others leave it out.", "The hull is built from a list of measured and predicted phases of these elements, in the same method. Most of those were relaxed by a learned potential and then loosely by DFT, which in a few left the potential's cell as it was.", "In our tests the cohesive energies of 22 transition metals missed by 0.4 eV per atom on average, and a compound carries its elements' errors in proportion.", "The states at the Fermi level are averaged over about 0.1 eV.", "A label such as Ta1 counts that element's sites, in the structure's order.", "The formation energy is relative to bcc Ta, α-Ga and fcc Al.", "Our list of phases has no other structure of this formula, so none was compared."], "structure": {"cell": {"a": 12.27, "b": 3.787, "c": 10.62, "beta": 124.02}, "sites": [["Ta", "4i", 0.007, 0, 0.3675], ["Ta", "4i", 0.3122, 0, 0.6296], ["Ga", "4i", 0.0677, 0, 0.1419], ["Ga", "4i", 0.26, 0, 0.8595], ["Ga", "4i", 0.4057, 0, 0.1415], ["Al", "4i", 0.3619, 0, 0.398]], "relaxed_in": "r²SCAN", "before_relaxation": {"source": "a calculated one from the Alexandria database", "space_group": "C2/m", "cell": {"a": 12.399, "b": 3.799, "c": 10.732, "beta": 124.03}, "sites": [["Ta", "4i", 0.008, 0, 0.3688], ["Ta", "4i", 0.3122, 0, 0.6281], ["Ga", "4i", 0.0684, 0, 0.1423], ["Ga", "4i", 0.2596, 0, 0.8583], ["Ga", "4i", 0.4055, 0, 0.1411], ["Al", "4i", 0.3625, 0, 0.3992]]}}, "values": {"formation_energy_eV_per_atom": -0.182, "energy_above_hull_meV_per_atom": 120, "cohesive_energy_eV_per_atom": 4.85, "band_gap_eV": 0.0, "states_at_fermi_level_per_eV_per_atom": 0.29, "unenhanced_sommerfeld_coefficient_mJ_per_K2_per_mol_of_atoms": 0.68, "density_g_per_cm3": 9.71, "volume_Å3_per_atom": 17.04, "magnetic_order": "none", "formation_energy_with_spin_orbit_eV_per_atom": -0.184, "band_gap_with_spin_orbit_eV": 0.0, "states_at_fermi_level_with_spin_orbit_per_eV_per_atom": 0.29, "dimensions_of_bonding": 3, "is_polar": false, "nearest_neighbours_Å": {"Ga–Ga": 2.48, "Ta–Al": 2.74}, "neighbours": {"Ta1": "4 Al (2 at 2.74 and 2 at 2.81 Å), 4 Ga (2 at 2.75, 1 at 2.78 and 1 at 2.88 Å) and 4 Ta (2 at 2.90, 1 at 2.91 and 1 at 3.18 Å) [cuboctahedron]", "Ta2": "3 Al (2 at 2.74 and 1 at 2.85 Å), 4 Ga (2 at 2.77, 1 at 2.85 and 1 at 2.91 Å) and 5 Ta (2 at 2.90, 2 at 2.96 and 1 at 3.18 Å) [cuboctahedron]", "Ga1": "5 Ga (1 at 2.50, 2 at 2.74 and 2 at 2.84 Å), 3 Ta (2 at 2.77 and 1 at 2.88 Å) and 1 Al at 3.07 Å", "Ga2": "5 Ga (1 at 2.48, 2 at 2.77 and 2 at 2.84 Å), 2 Ta at 2.78 and 2.85 Å and 2 Al at 2.95 Å", "Ga3": "5 Ga (1 at 2.48, 2 at 2.74 and 2 at 2.77 Å), 3 Ta (2 at 2.75 and 1 at 2.91 Å) and 1 Al at 3.06 Å", "Al": "7 Ta (4 at 2.74, 2 at 2.81 and 1 at 2.85 Å), 1 Al at 2.82 Å and 4 Ga (2 at 2.95, 1 at 3.06 and 1 at 3.07 Å) [cuboctahedron]"}, "lowest_mixture_of_other_formulas": [{"formula": "TaGa2Al", "space_group": "I-4m2", "share_of_atoms": 0.667, "formation_energy_eV_per_atom": -0.292, "structure_is_from": "Alexandria"}, {"formula": "Ta3Ga2", "space_group": "P4/mbm", "share_of_atoms": 0.23, "formation_energy_eV_per_atom": -0.364, "structure_is_from": "the Materials Project"}, {"formula": "Ta5Ga13", "space_group": "Cmmm", "share_of_atoms": 0.103, "formation_energy_eV_per_atom": -0.232, "structure_is_by_analogy": true}], "energy_above_that_mixture_meV_per_atom": 120}, "notes_on_the_results": {"notes": ["No lower state came from starting with parallel spins.", "Its electrons could fill whole bands, but these overlap the next by at least 1.29 eV."]}, "run_times": {"relaxation_and_ground_state": ["The learned potential PET-MAD, first guess at the structure, which DFT may not use (12 atoms): 18 s on 4 vCPUs (AMD EPYC).", "r²SCAN single point, 2 runs (12 atoms): 13 s (48 k-points, spin-polarised) and 16 s (160 k-points, light settings) on 4 vCPUs (AMD EPYC).", "r²SCAN single point, 3 runs (12 atoms): from 8 s (160 k-points, spin-polarised, light settings) to 15 s (480 k-points) on 16 vCPUs (AMD EPYC), summing to 33 s.", "r²SCAN relaxation (12 atoms, 180 k-points, 8 steps): 17 s on 16 vCPUs (AMD EPYC).", "r²SCAN single point with band energies (12 atoms, 225 k-points, bands at 315 k-points): 15 s on 16 vCPUs (AMD EPYC).", "r²SCAN single point with density of states (12 atoms, 108 k-points, 864-point k-mesh for the density of states): 14 s on 16 vCPUs (AMD EPYC).", "r²SCAN+SOC single point with density of states (12 atoms, 108 k-points, 864-point k-mesh for the density of states): 41 s on 16 vCPUs (AMD EPYC).", "Together these used 35 vCPU-minutes."]}}